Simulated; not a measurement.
{"formula": "SrNiGa4", "space_group": "Cmcm", "property": "optical response and colour of a metal", "method": {"name": "r²SCAN", "program": "dft", "known_error": "In our tests on 21 metals, its reflectance near 633 nm missed the measured one by 4 percentage points in the median, but by 19 to 28 in copper, TiN and AuAl₂, and in an earlier test by 38 in VN."}, "notes": ["The spectrum is that of independent particles, without local fields or spin–orbit coupling. The free electrons' damping isn't calculated, but taken as 0.1 eV. The transitions between bands are smeared by 0.1 eV, and their lifetimes, which would smooth peaks and dips, are left out.", "A reflectance is a flat surface's at normal incidence, and the colour is that of its mirror reflection in daylight. They and ε are means over polarisations. The film is free-standing and has that mean ε, and the sunlight is AM1.5G. The sphere is far smaller than the wavelength, and a value for a range is a mean over photon energy.", "The lowest plasmon is taken as the first energy at which ε₁ rises through zero with an ε₂ under 2, or under 5 if that zero is sharp. The strongest peak of energy loss can lie far higher. Over 8 eV ε₁ often grazes zero, so the plasmon can be many eV wide, and another zero could have counted. Its energy hasn't been tested against measurement."], "values": {"unscreened_plasma_energy_of_free_electrons_eV": 5.2, "least_unscreened_plasma_energy_over_polarisations_eV": 4.02, "polarisation_of_plasmon_and_onset": "along a", "lowest_plasmon_eV": 13.41, "interband_onset_eV": null, "reflectance_percent": {"450 nm": 62, "550 nm": 68, "633 nm": 71, "650 nm": 71}, "permittivity_at_633_nm": {"ε1": -15, "ε2": 22}, "interband_ε2": {"0.5 eV": 94, "0.75 eV": 57, "1 eV": 44, "1.25 eV": 40, "1.5 eV": 34, "2 eV": 21, "3 eV": 11, "5 eV": 4.9}, "plasmonic_quality_−ε1/ε2_at_633_nm": 0.69, "colour_CIELAB": {"L*": 86, "a*": 1, "b*": 4, "C*": 4}, "sunlight_absorbed_by_an_opaque_piece_percent": 30, "daylight_through_a_10_nm_film_percent": 21, "width_of_hyperbolic_range_eV": 0.0, "absorption_of_a_small_sphere_in_water_um2_per_um3": {"400 to 700 nm": 15, "700 to 1350 nm": 3.4}, "mean_interband_ε2_from_800_to_2500_nm": 50}, "structure": {"cell": {"a": 4.163, "b": 16.002, "c": 6.632}, "sites": [["Sr", "4c", 0, 0.3825, 0.25], ["Ni", "4c", 0, 0.7229, 0.25], ["Ga", "4a", 0, 0, 0], ["Ga", "4c", 0, 0.5767, 0.25], ["Ga", "8f", 0, 0.1926, 0.0553]], "relaxed_in": "r²SCAN", "starting_structure": "a calculated one from the Alexandria database"}, "ground_state": {"method": "r²SCAN", "program": "dft", "energy_above_hull_meV_per_atom": 99, "magnetic_order": "none"}, "notes_on_the_results": {"notes": ["The free electrons' plasma energy is 5.20 eV (6.5 along a, 4.0 along b and 4.8 along c). The plasmon is given for light polarised along a, where the crystal conducts best. With the transitions between bands, the lowest plasmon lies at 13.41 eV, where that polarisation's ε₁ rises through zero and ε₂, with the free electrons' part, is 0.37.", "For light polarised along a, the ε₂ of the transitions between bands is already over 1 at 0.3 eV, the lowest energy that is looked at, so no onset is given. A clear window, in which it stays under 1 just above the plasmon, is looked for only where the plasmon lies under 5 eV.", "At 633 nm, depending on the polarisation, it reflects 69% along a, 71% along b and 72% along c, a contrast of 4 points by the unrounded values.", "The absorption of a small sphere of it in water has no strong, clear peak between 0.5 and 5 eV, but rises to 108 μm² per μm³ by 5 eV. The sphere's plasmon needs ε₁ near −3.5 and a small ε₂."]}, "run_times": {"this_property": ["r²SCAN single point with independent-particle optics (12 atoms, 360 k-points, 180-point k-mesh for the optics, 167 bands, k·p interpolation between the k-points): 3.1 min on 4 vCPUs (AMD EPYC)."]}}